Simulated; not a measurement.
{"formula": "InAlP2", "space_group": "P-4m2", "property": "a dopant's or impurity's charge states, levels and formation energy", "of": {"defect": "Na on Al's site"}, "series": ["Guests on Al's site in InAlP2 (P-4m2)", "Na on Al's site in different crystals"], "results": {"r²SCAN": {"method": {"name": "r²SCAN supercell at one k-point, searched from several starting structures in PBEsol, corrected for its size, and set against HSE06's band edges, with the energies of the states that are stable or nearly so from a larger supercell of 96 atoms", "program": "VASP 6.6.1 for the supercells and the alignment of the band edges, and our DFT code for the host's permittivities, gap in HSE06 and competing phases, with our own scripts for the search, the relaxations and the size correction", "known_error": "As it's run here, against 16 measured levels of s and p elements on a site (12 in Si or Ge), this method was 0.09 eV off on average, or 7% of the gap (34% at worst), where guessing mid-gap is 31% off. That passed our mark. It gave no value for 2 more. The tests of the method as it's run here weren't blind: the calculation, and our rules for which values count, were refined after results on those cases had been seen, though nothing was fitted to them. Localised holes have come out as much as 0.8 eV too deep, which for Zn in Ga₂O₃ was 108% of the measured depth. Formation energies were checked only for 8 interstitial 3d metals in Si, and were 0.43 eV (16%) from measured ones on average, and mostly too low.", "formation_energies": "They are VASP's, all raised by 0.01 eV, which is our DFT code's difference from it on single points at a charge of −2, each with its own elements. That is because VASP's PAW files here are lighter."}, "values": {"host_band_gap_in_HSE06_eV": 2.27, "stable_charges": null, "transition_levels": [{"charges": "0/-1", "above_valence_band_eV": null, "below_conduction_band_eV": null}, {"charges": "-1/-2", "rests_on": "the carrier's orbital in the distorted cell without it, which avoids self-interaction", "above_valence_band_eV": 0.85, "below_conduction_band_eV": 1.41, "kind": "hole localised at the defect"}], "formation_energy_with_fermi_level_at_valence_band_top_eV": {"0": null, "-1": 3.36, "-2": 4.21}, "formation_energy_with_fermi_level_in_mid_gap_eV": 1.95, "growth_for_these_energies": {"favours_the_defect": "most", "chemical_potentials_from_elements_at_0_K_eV": {"Na": -0.73, "Al": -1.21}, "in_equilibrium_with": ["the phases into which the crystal would decompose, in its place", "solid NaP from the Materials Project", "solid AlP from the Materials Project"]}, "unpaired_electrons": {"-1": 1, "-2": 0}, "capture_of_a_carrier": {"charge_before": -1, "captures": "electron", "zero_phonon_line_eV": 1.41, "relaxation_energy_eV": 0.34, "mean_phonon_energy_meV": 29, "huang_rhys_factor": 11.6, "classical_barrier_to_nonradiative_capture_eV": 0.86, "emission_peak_if_radiative_eV": 1.08, "emission_width_at_300_K_eV": 0.33}}, "bader_charges": {"method": "Bader's partition of r²SCAN's density in our DFT code, on VASP's structures and spins, in units of e. They are usually much smaller than formal charges.", "by_the_cell's_charge": {"+4": {"guest": 0.8, "atom_that_it_replaces": 2.2, "nearest_neighbours": [{"element": "In", "count": 2, "mean_charge": 0.93, "in_the_perfect_crystal": 0.97}, {"element": "Al", "count": 1, "mean_charge": 2.17, "in_the_perfect_crystal": 2.2}, {"element": "P", "count": 7, "mean_charge": -1.06, "in_the_perfect_crystal": -1.59}]}, "−2": {"guest": 0.79, "atom_that_it_replaces": 2.2, "nearest_neighbours": [{"element": "P", "count": 4, "mean_charge": -1.46, "in_the_perfect_crystal": -1.59}]}}}, "second_code": {"method": "Our DFT code repeated the stable states in r²SCAN as single points on VASP's structures and spins, with its own PAW files and its own energies of the elements. It then searched each for a lower electronic state, with the spin free and the atoms held. The structures, the band edges, any change in a larger supercell and any hydrogen-like estimate are taken from the first calculation, so those aren't checked. For a localised carrier only the closed shell at its structure was repeated, since its energy is taken from that.", "levels_above_valence_band": {"(−1/−2)": {"VASP_eV": 0.85, "dft_eV": 0.84, "difference_as_percent_of_the_gap": -0.6}}, "formation_energy_from_the_elements_in_mid_gap": {"VASP_eV": 2.41, "dft_eV": 2.42, "difference_as_percent": 0.5}, "search_by_charge": {"+4": "It found no state more than 0.05 eV lower.", "−2": "It found no state more than 0.05 eV lower."}}}, "HSE06": {"method": {"name": "HSE06 supercell at one k-point, with the atoms relaxed from where r²SCAN left them after a search in PBEsol, and corrected for its size, with r²SCAN's changes of energy in a larger supercell of 96 atoms", "program": "Our DFT code, after the semilocal runs in VASP 6.6.1, with our own scripts for the search, the relaxations and the size correction", "known_error": "As it's run here, against 18 measured levels of s and p elements on a site (13 in Si or Ge), this method was 0.08 eV off on average, or 9% of the gap (36% at worst), and mostly too high, where guessing mid-gap is 32% off. That passed our mark. The tests of the method as it's run here weren't blind: the calculation, and our rules for which values count, were refined after results on those cases had been seen, though nothing was fitted to them. It usually binds a localised hole less deeply than the study in r²SCAN does."}, "values": {"host_band_gap_eV": 2.27, "stable_charges": [4, 2, 0, -1, -2], "further_charges_may_be_stable": true, "transition_levels": [{"charges": "+4/+2", "above_valence_band_eV": 0.04, "below_conduction_band_eV": 2.23}, {"charges": "+2/0", "above_valence_band_eV": 0.16, "below_conduction_band_eV": 2.1}, {"charges": "0/-1", "above_valence_band_eV": 0.29, "below_conduction_band_eV": 1.98}, {"charges": "-1/-2", "above_valence_band_eV": 0.67, "below_conduction_band_eV": 1.6}], "capture_of_a_carrier": {"charge_before": -1, "captures": "electron", "zero_phonon_line_eV": 1.6, "relaxation_energy_eV": 0.33, "mean_phonon_energy_meV": 29, "huang_rhys_factor": 11.2, "classical_barrier_to_nonradiative_capture_eV": 1.25, "emission_peak_if_radiative_eV": 1.28, "emission_width_at_300_K_eV": 0.32}}}, "DD-RSH-CAM": {"method": {"name": "DD-RSH-CAM supercell at one k-point, with the atoms relaxed from where r²SCAN left them after a search in PBEsol, and corrected for its size, with r²SCAN's changes of energy in a larger supercell of 96 atoms", "program": "Our DFT code, after the semilocal runs in VASP 6.6.1, with our own scripts for the search, the relaxations and the size correction", "known_error": "As it's run here, against 16 measured levels of s and p elements on a site (13 in Si or Ge), this method was 0.10 eV off on average, or 10% of the gap (42% at worst), and mostly too high, where guessing mid-gap is 31% off. That passed our mark. It gave no value for 2 more. The tests of the method as it's run here weren't blind: the calculation, and our rules for which values count, were refined after results on those cases had been seen, though nothing was fitted to them. Localised holes have come out over 1 eV too deep, which for Li in MgO is over 150% of the measured depth."}, "values": {"host_band_gap_eV": 2.38, "stable_charges": [4, 2, 0, -1, -2], "further_charges_may_be_stable": true, "transition_levels": [{"charges": "+4/+2", "above_valence_band_eV": 0.08, "below_conduction_band_eV": 2.3}, {"charges": "+2/0", "above_valence_band_eV": 0.3, "below_conduction_band_eV": 2.08}, {"charges": "0/-1", "above_valence_band_eV": 0.38, "below_conduction_band_eV": 2.0}, {"charges": "-1/-2", "above_valence_band_eV": 0.75, "below_conduction_band_eV": 1.62}], "capture_of_a_carrier": {"charge_before": -1, "captures": "electron", "zero_phonon_line_eV": 1.62, "relaxation_energy_eV": 0.32, "mean_phonon_energy_meV": 29, "huang_rhys_factor": 11.0, "classical_barrier_to_nonradiative_capture_eV": 1.33, "emission_peak_if_radiative_eV": 1.3, "emission_width_at_300_K_eV": 0.32}}}}, "agreement": "The functionals HSE06 and DD-RSH-CAM agree that this defect can turn positive (a donor level) or negative (an acceptor level), and that it is stable at a charge of +4, +2, 0, −1 and −2. A level counts here however deep it is, and needn't dope the crystal. Further charges may be stable in each. The defect has no settled list of charges in r²SCAN. Of the levels that can be compared, (−1/−2) differs most: r²SCAN, HSE06 and DD-RSH-CAM put it 37%, 30% and 32% of the way up their gaps, and differ by 7% of the gap. Levels that aren't settled in r²SCAN are left out of this comparison, and may differ more. These results aren't independent: the hybrids start from r²SCAN's structures and spins, or from each other's, and try no other charge, and r²SCAN takes HSE06's band edges.", "formation_energy_from_the_elements_in_mid_gap": {"about": "The guest comes from its element at 0 K, and any atom that it replaces returns to its own, so no compound limits their chemical potentials. The Fermi level is in the middle of HSE06's gap, and each method has its own lowest charge there. The elements have r²SCAN's structures and magnetic orders in each method, but for weak moments and moves worth under 0.05 eV, and any change that r²SCAN found in a larger supercell is added in each. Unless it's noted otherwise, the r²SCAN and rev-vdW-DF2 values are VASP's, shifted by our DFT code's difference from it on single points in r²SCAN. The HSE06 value comes from the same code and supercells as its levels, with no dispersion forces. The rev-vdW-DF2 value comes from single points in VASP on r²SCAN's structures and spins, at each charge within 0.5 eV of the lowest in r²SCAN. HSE06's and rev-vdW-DF2's formation energies haven't been checked against measurements.", "r²SCAN": {"program": "VASP, shifted towards our DFT code", "charge": -2, "energy_eV": 2.42}, "HSE06": {"program": "our DFT code", "charge": -2, "energy_eV": 2.57, "by_charge_with_fermi_level_at_valence_band_top_eV": {"+4": 3.48, "+2": 3.56, "0": 3.88, "−1": 4.17, "−2": 4.83}}, "rev-vdW-DF2": {"program": "VASP, shifted towards our DFT code", "charge": -2, "energy_eV": 2.39}, "agreement": {"on_the_sign": "they agree", "spread_eV": 0.18, "spread_as_percent_of_the_mean_size": 7}}, "explaining_quantities": {"about": "These are for the first supercell, and the charges that came out stable, except those whose energy is only an estimate. Each functional relaxes from the last one's structure, and stops once it's predicted to gain under 8 meV more (16 in r²SCAN, after its first step), so distances may be a few hundredths of an Å off its own minimum, or still the last one's. One k-point can split bonds that should be equal, by as much as 6% for a soft centre in a narrow gap, and so a splitting of that size doesn't show a real distortion. A guest's move off its site may be false too. Orbitals are Kohn–Sham ones at the supercell's one k-point, which misses the band edges, and count from that functional's own valence-band top with no correction for the cell's charge, so they aren't transition levels. The nearest atoms needn't all be bonded.", "host_band_edges_on_r²SCAN's_structure_with_the_mean_potentials_aligned": {"r²SCAN": {"valence_band_top_eV": 0.0, "conduction_band_bottom_eV": 1.92}, "HSE06": {"valence_band_top_eV": -0.27, "conduction_band_bottom_eV": 2.0}}, "host_static_permittivity_in_r²SCAN_principal_values": [10.9, 10.9, 11.0], "r²SCAN": {"moments_and_shares": "within VASP's atomic spheres", "nearest_atoms_of_the_replaced_atom_Å": {"P": [2.39, 2.39, 2.39, 2.39]}, "by_charge": {"+4": {"is_settled": false, "nearest_atoms_Å": {"Al": [2.65], "In": [2.66, 2.66], "P": [2.68, 2.79, 2.79, 2.8, 2.81, 2.82, 2.83]}, "guest_off_its_site_Å": 2.64, "largest_move_of_a_host_atom_Å": 2.36, "the_cell's_moment_μB": 0, "highest_filled_orbital": {"eV": -0.47, "percent_on_the_guest": 0}, "lowest_empty_orbital": {"eV": 1.11, "percent_on_the_guest": 0}}, "-1": {"is_settled": false, "nearest_atoms_Å": {"P": [2.64, 2.64, 2.65, 2.71]}, "guest_off_its_site_Å": 0.22, "largest_move_of_a_host_atom_Å": 0.54, "percent_of_the_trapped_carrier_on_the_guest": 3}, "-2": {"is_settled": false, "nearest_atoms_Å": {"P": [2.61, 2.62, 2.62, 2.62]}, "guest_off_its_site_Å": 0.03, "largest_move_of_a_host_atom_Å": 0.25, "the_cell's_moment_μB": 0, "highest_filled_orbital": {"eV": 0.15, "percent_on_the_guest": 2}, "lowest_empty_orbital": {"eV": 2.27, "percent_on_the_guest": 0}}}}, "HSE06": {"moments_and_shares": "Hirshfeld's and Voronoi's, in our DFT code", "nearest_atoms_of_the_replaced_atom_Å": {"P": [2.39, 2.39, 2.39, 2.39]}, "by_charge": {"+4": {"nearest_atoms_Å": {"Al": [2.65], "In": [2.67, 2.67], "P": [2.7, 2.76, 2.77, 2.78, 2.79, 2.79, 2.83]}, "guest_off_its_site_Å": 2.64, "largest_move_of_a_host_atom_Å": 2.34, "the_cell's_moment_μB": 0, "highest_filled_orbital": {"eV": -0.52, "percent_on_the_guest": 0}, "lowest_empty_orbital": {"eV": 1.6, "percent_on_the_guest": 0}}, "+2": {"nearest_atoms_Å": {"P": [2.66, 2.77, 2.78, 2.79, 2.8, 2.81, 2.82], "Al": [2.67], "In": [2.72, 2.73]}, "guest_off_its_site_Å": 2.65, "largest_move_of_a_host_atom_Å": 2.38, "the_cell's_moment_μB": 0, "highest_filled_orbital": {"eV": -0.19, "percent_on_the_guest": 0}, "lowest_empty_orbital": {"eV": 1.83, "percent_on_the_guest": 1}}, "0": {"nearest_atoms_Å": {"P": [2.66, 2.67, 2.73, 2.75]}, "guest_off_its_site_Å": 0.27, "largest_move_of_a_host_atom_Å": 0.51, "the_cell's_moment_μB": 2, "moment_on_the_guest_μB": 0.08, "highest_filled_orbital": {"eV": -0.18, "percent_on_the_guest": 4}, "lowest_empty_orbital": {"eV": 0.57, "percent_on_the_guest": 6}}, "-1": {"nearest_atoms_Å": {"P": [2.64, 2.64, 2.64, 2.73]}, "guest_off_its_site_Å": 0.23, "largest_move_of_a_host_atom_Å": 0.56, "the_cell's_moment_μB": 1, "moment_on_the_guest_μB": 0.04, "highest_filled_orbital": {"eV": -0.01, "percent_on_the_guest": 4}, "lowest_empty_orbital": {"eV": 0.76, "percent_on_the_guest": 7}}, "-2": {"nearest_atoms_Å": {"P": [2.62, 2.62, 2.62, 2.62]}, "guest_off_its_site_Å": 0.02, "largest_move_of_a_host_atom_Å": 0.24, "the_cell's_moment_μB": 0, "highest_filled_orbital": {"eV": 0.07, "percent_on_the_guest": 4}, "lowest_empty_orbital": {"eV": 2.65, "percent_on_the_guest": 1}}}}, "DD-RSH-CAM": {"moments_and_shares": "Hirshfeld's and Voronoi's, in our DFT code", "nearest_atoms_of_the_replaced_atom_Å": {"P": [2.39, 2.39, 2.39, 2.39]}, "by_charge": {"+4": {"nearest_atoms_Å": {"Al": [2.64], "In": [2.67, 2.68], "P": [2.69, 2.77, 2.78, 2.78, 2.78, 2.8, 2.84]}, "guest_off_its_site_Å": 2.64, "largest_move_of_a_host_atom_Å": 2.35, "the_cell's_moment_μB": 0, "highest_filled_orbital": {"eV": -0.5, "percent_on_the_guest": 1}, "lowest_empty_orbital": {"eV": 1.69, "percent_on_the_guest": 0}}, "+2": {"nearest_atoms_Å": {"Al": [2.67], "P": [2.67, 2.77, 2.78, 2.78, 2.79, 2.8, 2.82], "In": [2.72, 2.73]}, "guest_off_its_site_Å": 2.67, "largest_move_of_a_host_atom_Å": 2.39, "the_cell's_moment_μB": 0, "highest_filled_orbital": {"eV": -0.17, "percent_on_the_guest": 0}, "lowest_empty_orbital": {"eV": 1.97, "percent_on_the_guest": 1}}, "0": {"nearest_atoms_Å": {"P": [2.65, 2.66, 2.72, 2.74]}, "guest_off_its_site_Å": 0.27, "largest_move_of_a_host_atom_Å": 0.51, "the_cell's_moment_μB": 2, "moment_on_the_guest_μB": 0.08, "highest_filled_orbital": {"eV": -0.18, "percent_on_the_guest": 4}, "lowest_empty_orbital": {"eV": 0.72, "percent_on_the_guest": 6}}, "-1": {"nearest_atoms_Å": {"P": [2.63, 2.64, 2.64, 2.72]}, "guest_off_its_site_Å": 0.23, "largest_move_of_a_host_atom_Å": 0.56, "the_cell's_moment_μB": 1, "moment_on_the_guest_μB": 0.04, "highest_filled_orbital": {"eV": -0.01, "percent_on_the_guest": 4}, "lowest_empty_orbital": {"eV": 0.91, "percent_on_the_guest": 7}}, "-2": {"nearest_atoms_Å": {"P": [2.61, 2.61, 2.61, 2.62]}, "guest_off_its_site_Å": 0.03, "largest_move_of_a_host_atom_Å": 0.24, "the_cell's_moment_μB": 0, "highest_filled_orbital": {"eV": 0.07, "percent_on_the_guest": 4}, "lowest_empty_orbital": {"eV": 2.77, "percent_on_the_guest": 1}}}}}, "structure": {"host": {"relaxed_in": "r²SCAN", "relaxed_by": "our DFT code", "cell": {"a": 4.016, "c": 5.694}, "sites": [["In", "1a", 0, 0, 0], ["Al", "1c", 0.5, 0.5, 0.5], ["P", "2g", 0, 0.5, 0.2724]], "starting_structure": "a calculated one, made by putting other elements into a structure from the Materials Project or the Crystallography Open Database and relaxing it with the learned potential PET-OMat"}, "defect_in_r²SCAN": {"supercell_vectors_Å": [[-4.016, -8.033, -5.694], [4.016, -8.033, 5.694], [-8.033, 4.016, 5.694]], "the_16_nearest_atoms_from_the_guest_by_charge_Å": {"+4, not settled": [["Al", 2.08, -0.01, -1.64], ["In", -0.03, -2.22, 1.46], ["In", -0.03, 2.23, 1.46], ["P", -2.09, 0.01, -1.68], ["P", -2.05, -1.87, -0.3], ["P", 1.91, -2.01, -0.27], ["P", -2.04, 1.9, -0.32], ["P", 1.93, 2.03, -0.28], ["P", -0.12, 0.03, -2.81], ["P", -0.1, 0.01, 2.82], ["Al", 1.93, 0.01, 4.05], ["In", 3.94, -1.99, 1.24], ["In", 3.92, 2.02, 1.3], ["Al", -2.11, 0.01, 4.13], ["In", -4.1, 1.92, 1.22], ["Al", -2.06, -3.91, -1.62]], "-1, not settled": [["P", -2.18, -0.17, -1.47], ["P", 2.18, -0.16, -1.49], ["P", 0.0, -2.33, 1.26], ["P", -0.01, 2.27, 1.48], ["Al", -0.03, 3.93, -0.17], ["In", -2.12, 1.84, 2.78], ["In", 2.09, 1.86, 2.8], ["In", -2.06, 1.78, -2.99], ["In", 2.04, 1.8, -2.99], ["In", 1.99, -2.26, 2.71], ["In", -1.99, -2.25, 2.73], ["Al", 4.06, -0.17, -0.15], ["Al", -4.09, -0.2, -0.18], ["In", 2.02, -2.16, -2.94], ["In", -2.04, -2.15, -2.94], ["Al", 0.02, -4.21, -0.07]], "-2, not settled": [["P", 0.01, -2.19, 1.43], ["P", 0.0, 2.21, 1.41], ["P", -2.23, 0.01, -1.38], ["P", 2.23, 0.02, -1.37], ["In", 2.05, -1.97, -2.82], ["In", -2.07, -1.97, -2.83], ["Al", 0.02, -4.03, 0.07], ["In", 2.05, 2.01, -2.83], ["In", -2.06, 2.0, -2.83], ["In", -1.98, -2.02, 2.88], ["In", 2.0, -2.04, 2.87], ["In", -1.99, 2.07, 2.86], ["Al", -0.03, 4.06, 0.06], ["In", 1.98, 2.08, 2.87], ["Al", 4.09, 0.04, -0.01], ["Al", -4.08, 0.01, -0.04]]}}}, "notes": {"on all the methods": ["Charges from +4 to −2 were calculated, in a supercell of 48 atoms whose images lie 10.6 Å apart. There, at one mean-value k-point, away from Γ, VASP relaxed 107 defect structures with PBEsol, and then, with r²SCAN, the best at each charge that the defect held. A relaxation stops, often at its first step in the second functional, once it is predicted to gain under 4 meV more in the first or 8 meV in the second (16 after its first step), and that gain is counted. One that runs out of steps may have up to 50 meV left. The size correction (after Kumagai and Oba) uses a static permittivity of 10.9 to 11.0 by axis. Of the structures in PBEsol, 68 began from random distortions, at charges of +4, +3, +2, +1, 0, −1 and −2, and 22 of these came to no usable end. Where PBEsol left other forms near the best there, the lowest few were relaxed in r²SCAN too. Last, six in PBEsol began from the best structure of a nearby charge. That stage found no clearly lower state that is counted.", "Only the nearest neighbours are listed, so longer bonds may be left out.", "Every value leaves out spin–orbit coupling, which in r²SCAN narrows the host's gap by 0.05 eV (3%).", "The host was relaxed with its symmetry kept. On a coarser k-mesh that both codes took, VASP's gap with the supercell's PAW files differs from our DFT code's in HSE06 by +0.003 eV (+0.1%), and in DD-RSH-CAM by +0.011 eV (+0.5%).", "DD-RSH-CAM's share of exact exchange comes from the electronic permittivity in r²SCAN, and wasn't made self-consistent. Fitted to the screening in the random-phase approximation on r²SCAN's bands, its inverse range is 1.22 Å⁻¹.", "The search can still miss a lower structure. In 91 settled defects of a random sample, twelve further random starting structures at each charge that they held lowered the least energy at some Fermi level by over 0.1 eV in 11, in r²SCAN's first supercell. The median of those falls was 0.4 eV (17% of the gap), and the largest 1.9 eV. Counting unstable charges too, 27 of 424 states fell by over 0.1 eV. This record's values include no such further random structures.", "To scale any error here, 0.1 eV is 4.4% of this crystal's gap in HSE06. The tests and other runs of ours that the methods' notes cite mostly used earlier builds of the programs."], "on r²SCAN": ["Aligned by the mean electrostatic potential, HSE06's valence-band top lies 0.27 eV below r²SCAN's, and its conduction-band bottom 0.08 eV above r²SCAN's, whose gap is 1.92 eV with the supercell's settings. Unless it is said below, a deep level stays put while those edges move, so its depth changes by that edge's shift.", "With r²SCAN, VASP also relaxed the states that are stable or nearly so in a larger supercell, of 96 atoms whose images lie 13.9 Å apart, and corrected them likewise. That changed their energies by −0.07 eV at +4, +0.28 eV at +1, 0.00 eV at −1, +0.04 eV at −1 with the hole trapped, −0.01 eV at −1 with the hole trapped in another way and −0.06 eV at −2. The results include those changes, while the structures and the relaxation that follows a capture are the first cell's. Any other charge takes the change of the nearest one that was repeated without a trapped carrier. Counting from the valence-band top, the first cell alone gave (+4/−1) unsettled at 0.08 eV; (−1/−2) at 0.95 eV.", "At the level (−1/−2) the hole is localised on a single P (one with 1 Al, 2 In and 1 Na neighbours). Its energy is taken from the orbital that it empties, in the distorted cell with that orbital filled, since r²SCAN would spread it out, and moves with the valence-band top from r²SCAN to HSE06.", "At a charge of −2, it has 4 P at 2.62 Å, where Al had 4 P at 2.39 Å. At a charge of +4, it has 1 Al at 2.65 Å, 2 In at 2.66 Å and 7 P at 2.68 to 2.83 Å, where Al had 4 P at 2.39 Å, and lies 2.6 Å off the site, and one P atom has moved 2.4 Å towards the defect's site, and two P have formed a bond of 2.28 Å. At a charge of −1 the defect has the localised hole. 54% of its orbital is on one P, with 6% on another P nearby. The first P's bond to Al, of 2.29 Å, lengthens by 0.05 Å, its 2 bonds to In, of 2.47 Å, lengthen by 0.05 Å, and its bond to Na, of 2.62 Å, lengthens by 0.09 Å. The P moves 0.26 Å relative to those neighbours.", "These energies put the crystal 14 meV per atom above its competing phases of other formulas, which is within the functional's error, so it is taken as level with them, which narrows the chemical potentials' range or fixes them.", "At a charge of −1 the defect can capture an electron from the conduction-band bottom, which frees 1.41 eV. The atoms then move, by 3.3 amu^½ Å in mass-weighted distance, and give 0.34 eV to phonons, so the emission peaks at 1.08 eV. Of that relaxation, 0.10 eV is the correction for the cell's size, mostly for the ions' polarisation beyond it. The motion and its forces are only those within the cell. By the forces that set off that motion, the phonons' mean energy is 29 meV, and so the Huang–Rhys factor is 12. That makes the band 0.23 eV wide at half its height in the cold, and 0.33 eV at 300 K. The two states' parabolas cross 0.86 eV up, which is the classical barrier to capture without light. Any error in HSE06's gap passes into these energies. Stiff modes rule the phonons' mean energy, so the Huang–Rhys factor is a lower bound. In our tests of an earlier version of this method in GaN, emission peaks were 0.15 to 0.9 eV too low, or 4 to 26% of its gap.", "These further numbers aren't settled. States at a charge of +3, +2 and 0 aren't counted, since this method can't put a further, loosely held hole on the same footing as the trapped first one. If they are counted, then by r²SCAN's own states, at +4, +3, +2, +1, 0, −1 and −2, without the trapped one, (+4/+3) lies 0.00 eV above the valence-band top, (+3/0) lies 0.06 eV above the valence-band top, (0/−2) lies 0.57 eV above the valence-band top, the metastable (0/−1) lies 0.62 eV above the valence-band top and the metastable (+3/+2) lies 0.84 eV above the valence-band top. A carrier in a wide orbital is counted from its band edge there, and moves with it from r²SCAN to HSE06. The energy of so spread a hole depends on the cell. At its one k-point, the perfect crystal's highest filled level lies 0.38 eV below the valence-band top.", "Whether a charge more positive than 0 is stable isn't known, since that turns on an energy that this method can't give.", "These numbers aren't settled, and are only for information. The charges that came out stable are +4, −1 and −2. With the Fermi level at the valence-band top, the formation energy came out at 2.88 eV at a charge of +4, 3.71 eV at +1 and 3.30 eV or less at 0. A bound isn't a run's energy, but that of the next charge with a weakly bound carrier added. Counted from the valence-band top, the runs put the level (+4/−1) at 0.10 eV.", "With the Fermi level less than 0.16 eV below the conduction-band bottom its energy is below zero, so it would form until it had pushed the Fermi level back.", "The chemical potentials rest on energies at 0 K in r²SCAN, by our DFT code, of the elements, the host and any competing phases, each relaxed within its symmetry and searched for lower magnetic states in small cells. Those phases were picked from lists of known and predicted crystals by earlier calculations and learned potentials' estimates, so one may have been missed. Unmeasured cells that seem to be only the host with a little of the guest weren't counted.", "The formation energy depends only on the difference between the two chemical potentials, and other pairs may give the same.", "At a charge of +4 it has moved so far that it is really an interstitial beside a vacancy.", "This Na has no valence electron left to give once the defect's charge is −2, so at +4 the further holes are on the host's atoms."], "on HSE06": ["Our DFT code then relaxed the perfect cell and eight of the defect's structures in HSE06, on the same lattice. The perfect cell's atoms moved by up to 0.01 Å, which gained 0.00 eV, and the defect's structures were given the same moves beforehand. The valence-band top and the gap of 2.27 eV are HSE06's by our DFT code for the crystal's own cell, whose atoms were relaxed likewise, but on a k-mesh and with its symmetry kept. That hardly changed the gap.", "At each structure's end our DFT code searched for a lower electronic state, with the net spin free. The atoms were held in that search, so it can miss a state that is lower only once they have moved. At a charge of +2 the state that counts is that search's, with no net spin, and lies 1.01 eV below the state with two unpaired electrons from which the search began, which is part of its gain on relaxing.", "With r²SCAN, VASP also relaxed the states that are stable or nearly so in a larger supercell, of 96 atoms whose images lie 13.9 Å apart, and corrected them likewise. That changed their energies by −0.07 eV at +4, +0.28 eV at +1, +0.04 eV at −1 and −0.06 eV at −2. HSE06 wasn't run in that cell, and its energies at those charges are given the same changes. Any other charge takes the change of the nearest one that was repeated without a trapped carrier. Where its own hole is spread and not trapped, that state takes the change of the one without it.", "As the Fermi level rises through the gap, the defect's charge goes from +4 to +2, then 0, then −1, then −2. (+4/+2) lies 0.04 eV above the valence-band top and 2.23 eV below the conduction-band bottom. It takes more than one electron at once, but there the charge +3 lies 0.03 eV higher, so near that a negative U isn't shown. (+2/0) lies 0.16 eV above the valence-band top and 2.10 eV below the conduction-band bottom. It takes more than one electron at once (negative U), and there the charge +1 lies 0.71 eV higher. (0/−1) lies 0.29 eV above the valence-band top and 1.98 eV below the conduction-band bottom. (−1/−2) lies 0.67 eV above the valence-band top and 1.60 eV below the conduction-band bottom.", "Counting from the valence-band top, the study from r²SCAN's energies, in the same gap, has (+4/−1) unsettled at 0.10 eV; (−1/−2) at 0.85 eV. That study's energy at a charge of −1 isn't plain r²SCAN's, whose self-interaction tends to spread a carrier. The trapped hole's energy is taken from its orbital, as calculated in the same structure without that carrier. Not all of that study's levels are settled.", "At a charge of −2, it has 4 P at 2.62 Å, where Al had 4 P at 2.39 Å. At a charge of −1, with one unpaired electron and 57% of the atoms' spin on one P, it has 4 P at 2.64 to 2.73 Å, where Al had 4 P at 2.39 Å. At a charge of 0, with two unpaired electrons and 57% of the atoms' spin on two P, it has 4 P at 2.66 to 2.75 Å, where Al had 4 P at 2.39 Å, and lies 0.3 Å off the site. At a charge of +2, it has 7 P at 2.66 to 2.82 Å, 1 Al at 2.67 Å and 2 In at 2.73 Å, where Al had 4 P at 2.39 Å, and lies 2.6 Å off the site, and one P atom has moved 2.4 Å towards the defect's site, and two P have formed a bond of 2.29 Å. At a charge of +4, it has 1 Al at 2.65 Å, 2 In at 2.67 Å and 7 P at 2.70 to 2.83 Å, where Al had 4 P at 2.39 Å, and lies 2.6 Å off the site, and one P atom has moved 2.3 Å towards the defect's site, and two P have formed a bond of 2.28 Å.", "The defect's own relaxation in HSE06 gained 0.01 eV at +4, 0.03 eV at +3, 1.06 eV at +2, 0.02 eV at +1, 0.02 eV at 0, 0.00 eV at −1 and 0.00 eV at −2. With self-interaction taken out, the study in r²SCAN traps a hole 0.85 eV from the valence-band top, at a charge of −1. Methods can differ by half an eV or more on such a carrier, even on one structure.", "At a charge of −1 the defect can capture an electron from the conduction-band bottom, which frees 1.60 eV. The atoms then move, by 3.5 amu^½ Å in mass-weighted distance, and give 0.33 eV to phonons, so the emission peaks at 1.28 eV. Of that relaxation, 0.05 eV is the correction for the cell's size, mostly for the ions' polarisation beyond it. The motion and its forces are only those within the cell. By the forces that set off that motion, the phonons' mean energy is 29 meV, and so the Huang–Rhys factor is 11. That makes the band 0.23 eV wide at half its height in the cold, and 0.32 eV at 300 K. The two states' parabolas cross 1.2 eV up, which is the classical barrier to capture without light. Any error in HSE06's gap passes into these energies. Stiff modes rule the phonons' mean energy, so the Huang–Rhys factor is a lower bound. This hybrid's light, as it's calculated here, wasn't checked against measurement.", "That near the valence-band top, and at so high a charge, (+4/+2) and (+2/0) may not lie in the gap at all, given the error of the correction for the cell's size.", "The search can miss holes that are trapped on separate anions, and the hybrid was given a further start for them only where its notes say so, on one choice of atoms. So a state with several holes may lie lower than any here, by some tenths of an eV or more, which would move or add levels on the valence band's side.", "At a charge of +2 and +4 it has moved so far that it is really an interstitial beside a vacancy.", "This Na has no valence electron left to give once the defect's charge is −2, so at +2 and +4 the further holes are on the host's atoms."], "on DD-RSH-CAM": ["Our DFT code then relaxed the perfect cell and eight of the defect's structures in DD-RSH-CAM, on the same lattice. The perfect cell's atoms hardly moved. The valence-band top and the gap of 2.38 eV are DD-RSH-CAM's by our DFT code for the crystal's own cell, whose atoms were relaxed likewise, but on a k-mesh and with its symmetry kept. That hardly changed the gap. DD-RSH-CAM's share of exact exchange falls from 100% at short range to 12% at long range, which is the inverse of the crystal's electronic permittivity, and is half way between at 0.4 Å.", "At each structure's end our DFT code searched for a lower electronic state, with the net spin free. The atoms were held in that search, so it can miss a state that is lower only once they have moved. At a charge of +2 the state that counts is that search's, with no net spin, and lies 1.03 eV below the state with two unpaired electrons from which the search began, which is part of its gain on relaxing.", "With r²SCAN, VASP also relaxed the states that are stable or nearly so in a larger supercell, of 96 atoms whose images lie 13.9 Å apart, and corrected them likewise. That changed their energies by −0.07 eV at +4, +0.28 eV at +1, +0.04 eV at −1 and −0.06 eV at −2. DD-RSH-CAM wasn't run in that cell, and its energies at those charges are given the same changes. Any other charge takes the change of the nearest one that was repeated without a trapped carrier. Where its own hole is spread and not trapped, that state takes the change of the one without it.", "As the Fermi level rises through the gap, the defect's charge goes from +4 to +2, then 0, then −1, then −2. (+4/+2) lies 0.08 eV above the valence-band top and 2.30 eV below the conduction-band bottom. It takes more than one electron at once, but there the charge +3 lies 0.01 eV higher, so near that a negative U isn't shown. (+2/0) lies 0.30 eV above the valence-band top and 2.08 eV below the conduction-band bottom. It takes more than one electron at once (negative U), and there the charge +1 lies 0.64 eV higher. (0/−1) lies 0.38 eV above the valence-band top and 2.00 eV below the conduction-band bottom. (−1/−2) lies 0.75 eV above the valence-band top and 1.62 eV below the conduction-band bottom.", "Counting from the valence-band top, the study from r²SCAN's energies, in HSE06's gap of 2.3 eV, has (+4/−1) unsettled at 0.10 eV; (−1/−2) at 0.85 eV. That puts (−1/−2) 1.41 eV below HSE06's conduction-band bottom. That study's energy at a charge of −1 isn't plain r²SCAN's, whose self-interaction tends to spread a carrier. The trapped hole's energy is taken from its orbital, as calculated in the same structure without that carrier. Not all of that study's levels are settled.", "At a charge of −2, it has 4 P at 2.61 Å, where Al had 4 P at 2.39 Å. At a charge of −1, with one unpaired electron and 56% of the atoms' spin on one P, it has 4 P at 2.63 to 2.72 Å, where Al had 4 P at 2.39 Å. At a charge of 0, with two unpaired electrons and 56% of the atoms' spin on two P, it has 4 P at 2.65 to 2.74 Å, where Al had 4 P at 2.39 Å, and lies 0.3 Å off the site. At a charge of +2, it has 1 Al at 2.67 Å, 7 P at 2.67 to 2.82 Å and 2 In at 2.72 Å, where Al had 4 P at 2.39 Å, and lies 2.7 Å off the site, and one P atom has moved 2.4 Å towards the defect's site, and two P have formed a bond of 2.28 Å. At a charge of +4, it has 1 Al at 2.64 Å, 2 In at 2.67 Å and 7 P at 2.69 to 2.84 Å, where Al had 4 P at 2.39 Å, and lies 2.6 Å off the site, and one P atom has moved 2.3 Å towards the defect's site, and two P have formed a bond of 2.28 Å.", "The defect's own relaxation in DD-RSH-CAM gained 0.02 eV at +4, 0.02 eV at +3, 1.06 eV at +2, 0.02 eV at +1, 0.02 eV at 0, 0.00 eV at −1 and 0.01 eV at −2. With self-interaction taken out, the study in r²SCAN traps a hole 0.85 eV from the valence-band top, at a charge of −1. Methods can differ by half an eV or more on such a carrier, even on one structure.", "At a charge of −1 the defect can capture an electron from the conduction-band bottom, which frees 1.62 eV. The atoms then move, by 3.5 amu^½ Å in mass-weighted distance, and give 0.32 eV to phonons, so the emission peaks at 1.30 eV. Of that relaxation, 0.05 eV is the correction for the cell's size, mostly for the ions' polarisation beyond it. The motion and its forces are only those within the cell. By the forces that set off that motion, the phonons' mean energy is 29 meV, and so the Huang–Rhys factor is 11. That makes the band 0.23 eV wide at half its height in the cold, and 0.32 eV at 300 K. The two states' parabolas cross 1.3 eV up, which is the classical barrier to capture without light. Any error in DD-RSH-CAM's gap passes into these energies. Stiff modes rule the phonons' mean energy, so the Huang–Rhys factor is a lower bound. This hybrid's light, as it's calculated here, wasn't checked against measurement.", "That near the valence-band top, and at so high a charge, (+4/+2) and (+2/0) may not lie in the gap at all, given the error of the correction for the cell's size.", "The search can miss holes that are trapped on separate anions, and the hybrid was given a further start for them only where its notes say so, on one choice of atoms. So a state with several holes may lie lower than any here, by some tenths of an eV or more, which would move or add levels on the valence band's side.", "At a charge of +2 and +4 it has moved so far that it is really an interstitial beside a vacancy.", "This Na has no valence electron left to give once the defect's charge is −2, so at +2 and +4 the further holes are on the host's atoms."]}, "run_times": ["HSE06 single point, with a search for lower states, in our DFT code, 2 runs (48 atoms): 39 to 75 s each on 8 vCPUs (AMD EPYC).", "HSE06 relaxation, with a search for lower states, in our DFT code, 10 runs (48 atoms): 55 to 1,382 s each on 8 vCPUs (AMD EPYC, Intel Xeon).", "HSE06 band edges of the host in our DFT code (4 atoms): 3 s on 16 vCPUs (AMD EPYC).", "HSE06 relaxation of the host's own cell in our DFT code (4 atoms): 10 s on 8 vCPUs (Intel Xeon).", "HSE06 band edges of the host in our DFT code (4 atoms): 5 s on 8 vCPUs (AMD EPYC).", "DD-RSH-CAM single point, with a search for lower states, in our DFT code, 2 runs (48 atoms): 54 to 146 s each on 8 vCPUs (AMD EPYC).", "DD-RSH-CAM relaxation, with a search for lower states, in our DFT code, 10 runs (48 atoms): 100 to 1,039 s each on 8 vCPUs (AMD EPYC, Intel Xeon).", "DD-RSH-CAM band edges of the host in our DFT code (4 atoms): 5 s on 16 vCPUs (AMD EPYC).", "DD-RSH-CAM relaxation of the host's own cell in our DFT code (4 atoms): 28 s on 8 vCPUs (Intel Xeon).", "DD-RSH-CAM band edges of the host in our DFT code (4 atoms): 12 s on 8 vCPUs (Intel Xeon).", "HSE06 single point of a reference in our DFT code, 2 runs (1 atoms): 11 to 14 s each on 8 vCPUs (AMD EPYC).", "r²SCAN single point, with a search for lower states, in our DFT code, 4 runs (48 atoms): 29 to 51 s each on 8 vCPUs (AMD EPYC, Intel Xeon).", "r²SCAN single point of a reference in our DFT code, 2 runs (1 atoms): 6 to 7 s each on 8 vCPUs (AMD EPYC, Intel Xeon)."]}